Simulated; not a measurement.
{"formula": "GdPaRu2", "space_group": "P4/mmm", "property": "Mössbauer parameters", "of": {"nucleus": "99Ru"}, "method": {"name": "r²SCAN", "program": "dft", "known_error": "In our tests its isomer shifts missed 11 measured ones by 0.06 mm/s on average, of a range of 1.9."}, "notes": ["The parameters are for atoms at rest. Velocities are for the γ ray of 89.4 keV. The coupling is eQVzz, for the excited level's tabulated quadrupole moment Q of +231 mb (Stone, IAEA, INDC(NDS)-0833, 2021).", "The hyperfine field rests on the calculated magnetic order, leaves out its orbital and dipolar parts, which can be as large, and isn't given as a value. In our tests on two oxides, with parallel spins, it was 0.9 and 2.9 times the measured one.", "The isomer shift is against Ru metal, from the density at the nucleus by a straight line that is fitted to the measured shifts of 11 sites. Four of those are complex ions, which we calculated in salts of our own choice. We haven't compared this nucleus's calculated couplings with measured ones.", "Spin–orbit coupling is left out, which can move the gradients at and beside Gd and Pa. In our tests it moved some heavy elements' by next to nothing, and Bi's in Bi₂Se₃ by over half.", "The gradients are those of the magnetic state, whose order, uneven filling of the orbitals or slight distortion can give a site a gradient or an asymmetry that the structure's symmetry forbids.", "The remaining notes are on the crystal's structure and ground state.", "Few compounds of Pa have been made, so a missing competing phase is likelier than usual.", "DFT can miss strong correlation in the 5f bands of protactinium, so the real states at the Fermi level may be quite different.", "r²SCAN can choose the wrong magnetic order in a metal."], "structure": {"cell": {"a": 3.415, "c": 6.985}, "sites": [["Gd", "1a", 0, 0, 0], ["Pa", "1b", 0, 0, 0.5], ["Ru", "2h", 0.5, 0.5, 0.2875]], "relaxed_in": "r²SCAN", "starting_structure": "a calculated one from the Open Quantum Materials Database"}, "values": {"sites": {"Ru": {"isomer_shift_mm_per_s": -0.02, "quadrupole_coupling_mm_per_s": -0.13, "Vzz_1e21_V_per_m2": -1.69, "asymmetry": 0, "Vzz_axis": "along c (towards a neighbouring Ru)", "contact_hyperfine_field_T": null}}}, "ground_state": {"method": "r²SCAN", "program": "dft", "energy_above_hull_meV_per_atom": 39, "magnetic_order": "ferromagnetic"}, "notes_on_the_results": {"notes": ["At Ru the calculation gives a contact hyperfine field of −20.6 T, counted as positive along the crystal's net spin moment.", "By Löwdin's projections, Ru's d orbitals hold 7.35 electrons, and dxy + dx²−y² − (dxz + dyz)/2 − dz² is 0.00, with z along the axis of Vzz. These counts move charge from anions to cations, so they compare only between sites with like neighbours, and to about 0.03 electron. A positive imbalance makes Vzz more positive, but uneven p orbitals, which aren't counted, often outweigh it."]}, "run_times": {"this_property": ["r²SCAN single point with electric field gradients, 2 runs (4 atoms, spin-polarised): 92 s (4,624 k-points) and 1.8 min (12,500 k-points) on 16 vCPUs.", "r²SCAN single point (4 atoms, 2,700 k-points, spin-polarised): 3.9 min on 4 vCPUs (Intel Xeon).", "Together these used 69 vCPU-minutes."]}}